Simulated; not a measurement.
{"series": "Fluorite oxides with 1 Ca on cation sites and 1 anion vacancy, in a cell of 32 formula units, as a (111) film at +1% strain", "what_changes": "the host", "about": "These values are gathered from the members' own records, and the series may have further members that aren't given here. A pair of members is compared in the methods that have both. The methods disagree on it if two put it in opposite orders, each by more than any stated margin, and it's otherwise too close to tell if one is within that margin. Signs are counted likewise. A percentage is null where the mean size is within the margin. Agreement between methods doesn't show that they're right.", "quantities": [{"quantity": "the monoclinic (P2₁/c) phase's energy over that of the polar phase in the film's named orientation, in meV per formula unit"}, {"quantity": "the tetragonal (P4₂/nmc) phase's energy over that of the polar phase in the film's named orientation, in meV per formula unit"}, {"quantity": "the best-oriented polar phase's energy over that of the polar phase in the film's named orientation, in meV per formula unit"}, {"quantity": "the polar phase's gap, in eV", "methods_and_checks": ["DFT, from structures that the learned potential PET-MAD proposed. Each semilocal functional has its own relaxations, and any other method is a single point on those of r²SCAN+rVV10. A film is a bulk cell, strained from its own composition's stress-free polar phase. The gap counts a defect's level. The nearest checks against measurements follow. The HSE06 gap, against a film of Hf0.5Zr0.5O2: 6% too high on 1 value (mark 10%). This met our marks."], "members": [{"member": "Hf0.5Zr0.5O2", "r²SCAN+rVV10": 3.95, "r²SCAN": 4.02, "PBEsol": 3.55, "LDA": 3.52}, {"member": "HfO2", "r²SCAN+rVV10": 4.05, "r²SCAN": 4.13, "PBEsol": 3.64, "LDA": 3.59}, {"member": "ZrO2", "r²SCAN+rVV10": 3.88, "r²SCAN": 3.95, "PBEsol": 3.48, "LDA": 3.45}], "agreement": {"margin": 0.03, "all methods": {"on_each_member's_sign": {"agree": 3, "disagree": 0}, "on_each_pair's_order": {"agree": 3, "disagree": 0}}, "r²SCAN against r²SCAN+rVV10": {"on_each_member's_sign": {"agree": 3, "disagree": 0}, "on_each_pair's_order": {"agree": 3, "disagree": 0}, "mean_difference": 0.0733, "mean_absolute_difference_as_percent_of_the_mean_size": 1.9, "mean_absolute_difference_in_changes_between_members_as_percent_of_their_mean_size": 5.9}, "PBEsol against r²SCAN+rVV10": {"on_each_member's_sign": {"agree": 3, "disagree": 0}, "on_each_pair's_order": {"agree": 3, "disagree": 0}, "mean_difference": -0.403, "mean_absolute_difference_as_percent_of_the_mean_size": 10.2, "mean_absolute_difference_in_changes_between_members_as_percent_of_their_mean_size": 5.9}, "LDA against r²SCAN+rVV10": {"on_each_member's_sign": {"agree": 3, "disagree": 0}, "on_each_pair's_order": {"agree": 3, "disagree": 0}, "mean_difference": -0.44, "mean_absolute_difference_as_percent_of_the_mean_size": 11.1, "mean_absolute_difference_in_changes_between_members_as_percent_of_their_mean_size": 17.6}}}, {"quantity": "the barrier to uniform reversal by the tetragonal structure, in meV per formula unit"}, {"quantity": "the barrier to uniform reversal across the cation planes, in meV per formula unit"}, {"quantity": "the barrier on the lowest free path found, in meV per formula unit"}, {"quantity": "the polarisation that reverses by the tetragonal structure, in μC/cm²", "methods_and_checks": ["DFT, from structures that the learned potential PET-MAD proposed. Each semilocal functional has its own relaxations, and any other method is a single point on those of r²SCAN+rVV10. A film is a bulk cell, strained from its own composition's stress-free polar phase. The nearest checks against measurements follow, for r²SCAN+rVV10. The polarisation by the tetragonal route, against spontaneous ones inferred from Y-doped HfO2 films: 12% off on 3 values (mark 20%). This met our marks. That polarisation, against √3 times the remanent one of (111) HfO2 films with Ce, Y or Zr: 2.1 times as large on 5 values (mark 20%); the changes are 46% off; 2 of 2 go the right way. This missed our marks. A remanent value counts only the part of a film that is polar and switches."], "members": [{"member": "Hf0.5Zr0.5O2", "r²SCAN+rVV10": 46.6, "r²SCAN": 44.9, "PBEsol": 47.4, "LDA": 49.3}, {"member": "HfO2", "r²SCAN+rVV10": 47.2, "r²SCAN": 45.6, "PBEsol": 47.8, "LDA": 50.1}, {"member": "ZrO2", "r²SCAN+rVV10": 46.1, "r²SCAN": 44.2, "PBEsol": 47.0, "LDA": 48.7}], "agreement": {"margin": 0.3, "all methods": {"on_each_member's_sign": {"agree": 3, "disagree": 0}, "on_each_pair's_order": {"agree": 3, "disagree": 0}}, "r²SCAN against r²SCAN+rVV10": {"on_each_member's_sign": {"agree": 3, "disagree": 0}, "on_each_pair's_order": {"agree": 3, "disagree": 0}, "mean_difference": -1.73, "mean_absolute_difference_as_percent_of_the_mean_size": 3.7, "mean_absolute_difference_in_changes_between_members_as_percent_of_their_mean_size": 27.3}, "PBEsol against r²SCAN+rVV10": {"on_each_member's_sign": {"agree": 3, "disagree": 0}, "on_each_pair's_order": {"agree": 3, "disagree": 0}, "mean_difference": 0.767, "mean_absolute_difference_as_percent_of_the_mean_size": 1.6, "mean_absolute_difference_in_changes_between_members_as_percent_of_their_mean_size": 27.3}, "LDA against r²SCAN+rVV10": {"on_each_member's_sign": {"agree": 3, "disagree": 0}, "on_each_pair's_order": {"agree": 3, "disagree": 0}, "mean_difference": 2.73, "mean_absolute_difference_as_percent_of_the_mean_size": 5.9, "mean_absolute_difference_in_changes_between_members_as_percent_of_their_mean_size": 27.3}}}, {"quantity": "the polarisation that reverses across the cation planes, in μC/cm²", "methods_and_checks": ["DFT, from structures that the learned potential PET-MAD proposed. Each semilocal functional has its own relaxations, and any other method is a single point on those of r²SCAN+rVV10. A film is a bulk cell, strained from its own composition's stress-free polar phase. The nearest checks against measurements follow, for r²SCAN+rVV10. The polarisation by the tetragonal route, against spontaneous ones inferred from Y-doped HfO2 films: 12% off on 3 values (mark 20%). This met our marks. That polarisation, against √3 times the remanent one of (111) HfO2 films with Ce, Y or Zr: 2.1 times as large on 5 values (mark 20%); the changes are 46% off; 2 of 2 go the right way. This missed our marks. A remanent value counts only the part of a film that is polar and switches."], "members": [{"member": "Hf0.5Zr0.5O2", "r²SCAN+rVV10": 67.4, "r²SCAN": 68.6, "PBEsol": 67.0, "LDA": 67.0}, {"member": "HfO2", "r²SCAN+rVV10": 67.9, "r²SCAN": 69.1, "PBEsol": 67.5, "LDA": 67.2}, {"member": "ZrO2", "r²SCAN+rVV10": 66.9, "r²SCAN": 68.3, "PBEsol": 66.7, "LDA": 66.7}], "agreement": {"margin": 0.3, "all methods": {"on_each_member's_sign": {"agree": 3, "disagree": 0}, "on_each_pair's_order": {"agree": 1, "disagree": 0, "too_close_to_tell": 2}}, "r²SCAN against r²SCAN+rVV10": {"on_each_member's_sign": {"agree": 3, "disagree": 0}, "on_each_pair's_order": {"agree": 2, "disagree": 0, "too_close_to_tell": 1}, "mean_difference": 1.27, "mean_absolute_difference_as_percent_of_the_mean_size": 1.9, "mean_absolute_difference_in_changes_between_members_as_percent_of_their_mean_size": 20.0}, "PBEsol against r²SCAN+rVV10": {"on_each_member's_sign": {"agree": 3, "disagree": 0}, "on_each_pair's_order": {"agree": 2, "disagree": 0, "too_close_to_tell": 1}, "mean_difference": -0.333, "mean_absolute_difference_as_percent_of_the_mean_size": 0.5, "mean_absolute_difference_in_changes_between_members_as_percent_of_their_mean_size": 20.0}, "LDA against r²SCAN+rVV10": {"on_each_member's_sign": {"agree": 3, "disagree": 0}, "on_each_pair's_order": {"agree": 1, "disagree": 0, "too_close_to_tell": 2}, "mean_difference": -0.433, "mean_absolute_difference_as_percent_of_the_mean_size": 0.6, "mean_absolute_difference_in_changes_between_members_as_percent_of_their_mean_size": 50.0}}}]}